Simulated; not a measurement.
{"formula": "RbGd2Ag3Te5", "space_group": "Cmcm", "property": "altermagnetism and spin splitting", "method": {"name": "r²SCAN+rVV10", "program": "dft", "known_error": "Its classing of a given order agreed with a second analysis for all 137 antiferromagnets in our tests, so it is as sure as the calculated order and structure."}, "notes": ["These values belong to the calculated collinear order, which may well not be the real one, and another order would have others.", "The values leave out spin–orbit coupling.", "The remaining notes are on the crystal's structure and ground state.", "Without spin–orbit coupling, a narrow gap in r²SCAN+rVV10 of a compound of Sb, Te, Hg or Tl can be too wide as well as too narrow.", "With spin–orbit coupling a gap in r²SCAN+rVV10 is usually too narrow, so it needn't be nearer the real one than the gap without.", "r²SCAN+rVV10 can choose the wrong magnetic order, or give one to a crystal that really has none."], "caution": "The crystal's structure or ground state is in some doubt; see the notes after the results.", "structure": {"cell": {"a": 4.552, "b": 15.953, "c": 18.432}, "sites": [["Rb", "4c", 0, 0.0567, 0.25], ["Ag", "4c", 0, 0.3351, 0.25], ["Ag", "8f", 0, 0.4152, 0.528], ["Gd", "8f", 0, 0.1913, 0.5948], ["Te", "4c", 0, 0.7368, 0.25], ["Te", "8f", 0, 0.1734, 0.0728], ["Te", "8f", 0, 0.44, 0.1236]], "relaxed_in": "r²SCAN+rVV10", "starting_structure": "a measured one from the Crystallography Open Database"}, "values": {"is_altermagnet": false, "largest_spin_moment_within_a_sphere_μB": 7.02, "best_other_order_less_best_altermagnet_meV_per_magnetic_atom": -1.4}, "ground_state": {"method": "r²SCAN+rVV10", "program": "dft", "energy_above_hull_meV_per_atom": 0, "magnetic_order": "antiferromagnetic"}, "notes_on_the_results": {"notes": ["In the calculated order, spins are parallel out to 4.55 Å, and opposed in all of the Gd–Gd pairs at 4.57 Å and in all at 5.72 Å. The real crystal's pattern can be another.", "It isn't an altermagnet, since a translation takes one spin's atoms to the other's, which makes the two spins' bands the same at every k-point. Of the orders that were searched, the best altermagnet lies 1.4 meV per Gd higher. That compares the best order of each sort on the structure and k-points of the search's rougher runs, and so leaves out what each gains by relaxing.", "The remaining notes are on the crystal's structure and ground state.", "The ground state's band edges weren't searched for again with spin–orbit coupling, so its gap with that may be too wide."]}}